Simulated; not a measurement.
{"material": "amorphous SiO₂/largely crystalline HfO₂ with an oxide layer of 50% Ca and 50% Ga", "family": "dipole layers between amorphous silica and largely crystalline hafnia", "design": {"dopant": "Ca", "codopant": "Ga", "share": 50}, "added_cations_1e14_per_cm2": {"Ca": 3.63, "Ga": 3.63}, "method": "Learned potentials made this structure. NEP89 quenched the two films, and PET-MAD relaxed them, and then, with every mass set to 25 u, melted the middle of the stack at 5000 K, held it at 3200 K for 4.5 ps, cooled it to 1400 K in 9 ps and then to 100 K, and relaxed it. r²SCAN at 500 eV (PAW, Γ point, dipole correction) then relaxed it for up to 12 steps, towards 0.12 eV/Å. Atoms tagged 0 stayed where the potentials put them, and those tagged 2 moved as one body. The undoped stacks' and crystalline oxides' values were calculated beforehand in the DFT code, with the same PAW files. A threshold shift is the vacuum step of a blank, which is the same stack with a layer of HfO₂, less this stack's.", "check_against_measurements": "This method missed its check: for six elements, differences between mean shifts were 0.32 V off, where 0.25 was allowed and predicting no change gives 0.44. That supports a large change's direction, and not its size. The other quantities are unchecked. No measured shift was compared for Ca. No measured shift was compared for Ga.", "limits": "There is no silicon channel, gate metal or fixed charge, and the layer was put at the interface by hand. The potentials have no explicit long-range electrostatics. PET-MAD's energies favour large dipoles more than r²SCAN's do, so it probably exaggerates differences between layers. The slab's free faces can set its gap. The melt's height is fixed by an assumed volume for each oxide, which the added thickness mostly repeats.", "note": "This is one small glass. Its step scatters from glass to glass by 0.6 to 1.2 V, depending on the layer, so only the mean of many is a prediction. A state's shares are as the DFT code divides it among the atoms, and another division would give other shares.", "zero_of_the_shifts": "The blank only adds HfO₂ to HfO₂, which should shift nothing, yet its vacuum step lies 0.26 ± 0.05 V from that of the stack with no layer, for an unknown cause. So the zero of these shifts is unsure by about that much, and those from the blank were mostly more negative than the measured ones.", "threshold_shift_of_all_cells_V": {"mean": -0.454, "standard_error": 0.081, "cells": 127, "mean_from_the_stack_with_no_layer": -0.193}, "r2SCAN": {"vacuum_step_hafnia_less_silica_eV": -2.024, "slab_gap_eV": 3.421, "highest_filled_state_shares": {"O": 0.94, "Si": 0.05, "Hf": 0.0, "Ga": 0.0, "Ca": 0.01}, "lowest_empty_state_shares": {"O": 0.46, "Si": 0.01, "Hf": 0.43, "Ga": 0.07, "Ca": 0.02}, "threshold_shift_V": 0.432, "largest_force_left_eV_per_angstrom": 0.086, "dopants": {"Ca": {"effective_coordination_number": 5.17, "oxygen_bond_angstrom": 2.351, "share_of_its_oxygens_on_Si": 0.45, "share_of_its_oxygens_on_Hf": 0.59}, "Ga": {"effective_coordination_number": 3.96, "oxygen_bond_angstrom": 1.855, "share_of_its_oxygens_on_Si": 0.43, "share_of_its_oxygens_on_Hf": 0.43}}, "Si_O_Si_bridges": 41, "oxygens_on_one_Si": 14, "O_O_bonds": 0}, "structure_from_the_learned_potentials": {"cell_angstrom": [10.5, 10.5, 28.0], "elements": "O O O Si O Si O Si O O O Si Si O Si O Si O O Si O O O Si Si O O O Si Si O Si O Si O Si O Si O Si O O Si O Si O O O O Si O O O O O O O O O O Si O Si O Si O O O O O Si O O O O O Hf O Hf Hf Hf Hf O O O O Hf O O Hf O O Hf O O Hf O O Hf O O O Hf O O O O Hf O Hf Hf O O O Hf O Hf O Hf O Hf O O Hf O O O O O O O O O O Hf Hf O Hf O Hf O O Hf O Ga O Ca Ca O Ca Ga O O O Ga O O O Ga O Ca O", "tags": "000101100101110000010110110111000110101010011011010010101100001101010001111121112211212122222212221121112121221222111212111222212112112122122112111111111111111111", "positions_angstrom": [[5.747, 2.725, 7.407], [1.735, 3.892, 5.439], [0.318, 4.396, 7.585], [6.386, 2.932, 8.882], [6.294, 5.914, 7.268], [3.178, 3.638, 13.926], [9.989, 4.993, 10.261], [0.259, 4.372, 5.958], [9.318, 0.576, 5.177], [5.534, 5.482, 11.701], [5.131, 6.697, 5.172], [0.644, 8.31, 11.749], [0.72, 5.039, 9.08], [9.583, 9.101, 15.273], [8.843, 1.992, 5.837], [10.344, 5.91, 5.555], [7.461, 5.685, 8.37], [9.013, 8.357, 5.817], [1.593, 8.544, 7.541], [6.411, 9.243, 10.946], [6.5, 4.325, 5.216], [5.556, 8.879, 9.632], [7.66, 10.343, 17.692], [5.953, 2.95, 5.818], [1.472, 8.136, 9.095], [5.603, 10.242, 11.92], [3.918, 0.04, 8.404], [0.258, 5.244, 12.85], [9.741, 5.746, 11.685], [4.214, 8.939, 8.744], [9.634, 3.344, 5.347], [9.035, 6.769, 6.019], [1.346, 0.962, 8.21], [0.808, 5.415, 14.397], [8.201, 1.54, 12.007], [6.416, 5.857, 5.638], [0.686, 9.001, 10.224], [2.049, 9.017, 6.058], [5.152, 3.337, 9.826], [10.226, 0.905, 8.24], [7.162, 6.454, 9.742], [4.352, 7.884, 7.51], [3.193, 3.701, 6.167], [0.873, 6.67, 8.971], [6.869, 6.313, 11.312], [0.735, 9.336, 5.201], [3.048, 8.194, 9.616], [4.186, 0.02, 16.883], [9.304, 1.963, 7.406], [8.286, 0.952, 10.475], [8.743, 6.346, 7.592], [9.842, 10.011, 7.514], [2.071, 4.522, 9.683], [4.4, 3.028, 5.254], [6.734, 7.868, 11.827], [3.531, 5.275, 6.648], [1.725, 4.021, 14.646], [3.267, 3.925, 12.329], [7.236, 1.981, 5.502], [2.794, 10.474, 6.166], [9.833, 9.723, 5.913], [7.792, 6.409, 5.064], [0.239, 9.949, 14.46], [7.15, 1.665, 9.546], [3.943, 6.858, 6.274], [9.733, 1.054, 9.78], [7.516, 4.09, 8.686], [0.378, 9.391, 12.941], [2.828, 7.73, 5.461], [3.059, 2.506, 7.289], [2.815, 0.906, 7.519], [7.844, 9.881, 10.549], [2.442, 7.955, 19.335], [10.382, 10.223, 17.918], [5.836, 2.796, 12.858], [4.109, 7.777, 17.072], [0.459, 5.488, 22.506], [5.744, 5.466, 18.847], [2.8, 1.096, 15.86], [0.604, 1.317, 18.768], [2.21, 8.153, 21.401], [7.458, 5.489, 22.506], [3.391, 2.07, 14.3], [3.947, 2.637, 17.196], [7.459, 6.741, 20.922], [7.279, 0.406, 14.237], [9.208, 8.152, 21.404], [8.605, 5.495, 18.298], [7.456, 4.017, 21.118], [5.705, 2.901, 21.408], [0.457, 9.268, 21.118], [9.206, 4.341, 22.933], [7.459, 0.237, 22.512], [7.456, 1.49, 20.93], [10.338, 1.01, 14.357], [0.458, 0.236, 22.512], [5.712, 9.59, 22.934], [2.208, 4.339, 22.936], [2.156, 3.924, 17.6], [2.238, 2.783, 19.274], [7.461, 9.27, 21.115], [5.781, 7.946, 19.196], [8.766, 4.32, 16.467], [2.326, 0.229, 18.875], [5.703, 1.533, 22.884], [7.211, 8.146, 16.675], [2.206, 6.781, 22.874], [0.05, 6.181, 18.76], [5.708, 6.784, 22.876], [3.957, 5.489, 22.504], [5.659, 4.008, 17.506], [3.954, 4.016, 21.116], [9.206, 9.588, 22.936], [9.209, 1.531, 22.884], [3.943, 6.48, 15.384], [9.267, 2.21, 19.248], [5.768, 9.225, 17.613], [2.205, 1.529, 22.887], [9.102, 8.826, 17.29], [5.705, 4.343, 22.93], [3.998, 1.282, 18.827], [5.665, 2.724, 19.243], [5.456, 7.139, 14.442], [2.206, 2.898, 21.411], [0.458, 6.74, 20.921], [3.958, 6.741, 20.921], [2.21, 9.587, 22.931], [8.959, 7.841, 19.212], [9.21, 6.782, 22.878], [0.187, 4.388, 17.581], [0.229, 7.477, 17.358], [0.458, 1.489, 20.929], [2.066, 5.478, 18.905], [5.635, 0.17, 19.064], [9.206, 2.901, 21.41], [3.836, 6.61, 18.807], [3.955, 1.49, 20.929], [5.711, 8.153, 21.402], [1.372, 2.033, 16.927], [3.96, 0.236, 22.512], [3.962, 9.269, 21.118], [6.849, 5.019, 16.206], [7.408, 1.476, 18.805], [0.458, 4.016, 21.119], [4.928, 3.648, 11.549], [1.986, 6.511, 14.787], [1.944, 8.958, 17.464], [6.597, 4.678, 13.976], [9.786, 7.366, 11.674], [3.068, 5.952, 11.004], [8.699, 1.62, 14.044], [8.406, 3.252, 14.752], [4.316, 4.577, 14.634], [7.397, 2.85, 17.357], [6.416, 1.1, 12.775], [3.816, 5.2, 17.124], [8.106, 5.54, 12.101], [9.959, 5.48, 15.286], [7.296, 6.596, 19.031], [1.686, 10.001, 15.299], [7.26, 8.55, 14.328], [1.917, 7.426, 11.999]]}, "structure_after_r2SCAN": {"cell_angstrom": [10.5, 10.5, 28.0], "elements": "O O O Si O Si O Si O O O Si Si O Si O Si O O Si O O O Si Si O O O Si Si O Si O Si O Si O Si O Si O O Si O Si O O O O Si O O O O O O O O O O Si O Si O Si O O O O O Si O O O O O Hf O Hf Hf Hf Hf O O O O Hf O O Hf O O Hf O O Hf O O Hf O O O Hf O O O O Hf O Hf Hf O O O Hf O Hf O Hf O Hf O O Hf O O O O O O O O O O Hf Hf O Hf O Hf O O Hf O Ga O Ca Ca O Ca Ga O O O Ga O O O Ga O Ca O", "tags": "000101100101110000010110110111000110101010011011010010101100001101010001111121112211212122222212221121112121221222111212111222212112112122122112111111111111111111", "positions_angstrom": [[5.747, 2.725, 7.407], [1.735, 3.892, 5.439], [0.318, 4.396, 7.585], [6.386, 2.932, 8.87], [6.294, 5.914, 7.268], [3.091, 3.516, 13.804], [9.922, 4.982, 10.173], [0.259, 4.372, 5.958], [9.318, 0.576, 5.177], [5.462, 5.456, 11.629], [5.131, 6.697, 5.172], [0.558, 8.255, 11.659], [0.716, 4.97, 9.08], [9.474, 8.921, 15.097], [8.843, 1.992, 5.837], [10.344, 5.91, 5.555], [7.461, 5.685, 8.37], [9.013, 8.357, 5.817], [1.593, 8.544, 7.541], [6.395, 9.215, 10.89], [6.5, 4.325, 5.216], [5.595, 8.85, 9.552], [7.56, 10.121, 17.517], [5.953, 2.95, 5.818], [1.495, 8.112, 9.08], [5.528, 10.206, 11.814], [3.918, 0.04, 8.404], [0.188, 5.133, 12.746], [9.668, 5.688, 11.612], [4.222, 8.948, 8.726], [9.634, 3.344, 5.347], [9.035, 6.769, 6.019], [1.346, 0.962, 8.21], [0.725, 5.292, 14.291], [8.145, 1.513, 11.964], [6.416, 5.857, 5.638], [0.612, 8.947, 10.146], [2.049, 9.017, 6.058], [5.123, 3.344, 9.763], [10.226, 0.905, 8.24], [7.136, 6.467, 9.722], [4.352, 7.884, 7.51], [3.193, 3.701, 6.167], [1.037, 6.59, 9.004], [6.8, 6.289, 11.273], [0.735, 9.336, 5.201], [3.055, 8.244, 9.627], [4.07, -0.2, 16.676], [9.304, 1.963, 7.406], [8.262, 0.927, 10.438], [8.743, 6.346, 7.592], [9.842, 10.011, 7.514], [2.009, 4.357, 9.713], [4.4, 3.028, 5.254], [6.684, 7.846, 11.795], [3.531, 5.275, 6.648], [1.652, 3.896, 14.572], [3.165, 3.901, 12.233], [7.236, 1.981, 5.502], [2.794, 10.474, 6.166], [9.833, 9.723, 5.913], [7.792, 6.409, 5.064], [0.122, 9.823, 14.339], [7.126, 1.644, 9.52], [3.943, 6.858, 6.274], [9.721, 1.042, 9.775], [7.516, 4.09, 8.686], [0.249, 9.374, 12.792], [2.828, 7.73, 5.461], [3.059, 2.506, 7.289], [2.815, 0.906, 7.519], [7.837, 9.852, 10.531], [2.316, 7.71, 19.122], [10.283, 10.021, 17.703], [5.742, 2.745, 12.747], [4.018, 7.581, 16.909], [0.351, 5.241, 22.292], [5.643, 5.237, 18.655], [2.717, 0.907, 15.64], [0.5, 1.113, 18.548], [2.102, 7.905, 21.187], [7.35, 5.242, 22.292], [3.267, 1.927, 14.089], [3.84, 2.422, 16.96], [7.351, 6.494, 20.708], [7.174, 0.317, 14.131], [9.1, 7.905, 21.19], [8.519, 5.274, 18.146], [7.348, 3.77, 20.904], [5.597, 2.654, 21.194], [0.349, 9.02, 20.904], [9.099, 4.094, 22.719], [7.352, -0.011, 22.298], [7.348, 1.243, 20.716], [10.226, 0.886, 14.339], [0.35, -0.012, 22.298], [5.605, 9.342, 22.719], [2.1, 4.092, 22.721], [2.053, 3.714, 17.371], [2.146, 2.565, 19.055], [7.353, 9.023, 20.901], [5.694, 7.719, 18.998], [8.679, 4.135, 16.31], [2.212, 0.013, 18.698], [5.595, 1.286, 22.67], [7.124, 7.934, 16.491], [2.098, 6.534, 22.659], [-0.03, 5.97, 18.569], [5.6, 6.537, 22.662], [3.849, 5.241, 22.29], [5.555, 3.8, 17.293], [3.847, 3.768, 20.902], [9.098, 9.34, 22.722], [9.102, 1.284, 22.67], [3.867, 6.322, 15.223], [9.156, 1.985, 19.038], [5.664, 9.008, 17.425], [2.097, 1.282, 22.672], [9.012, 8.607, 17.111], [5.597, 4.096, 22.716], [3.88, 1.062, 18.609], [5.546, 2.499, 19.021], [5.366, 7.008, 14.293], [2.098, 2.651, 21.197], [0.35, 6.493, 20.706], [3.85, 6.494, 20.706], [2.102, 9.339, 22.717], [8.872, 7.623, 19.018], [9.102, 6.535, 22.664], [0.084, 4.152, 17.4], [0.142, 7.266, 17.17], [0.35, 1.241, 20.715], [1.963, 5.238, 18.705], [5.517, -0.052, 18.856], [9.098, 2.653, 21.196], [3.72, 6.377, 18.61], [3.847, 1.242, 20.714], [5.603, 7.905, 21.188], [1.288, 1.81, 16.718], [3.852, -0.011, 22.297], [3.855, 9.021, 20.903], [6.763, 4.858, 16.067], [7.297, 1.263, 18.592], [0.35, 3.768, 20.904], [4.82, 3.622, 11.467], [1.909, 6.381, 14.653], [1.848, 8.767, 17.269], [6.545, 4.584, 13.841], [9.711, 7.303, 11.607], [2.996, 5.93, 10.875], [8.62, 1.504, 13.903], [8.32, 3.144, 14.578], [4.258, 4.407, 14.526], [7.295, 2.64, 17.148], [6.315, 1.058, 12.692], [3.72, 5.001, 16.95], [8.036, 5.49, 12.041], [9.873, 5.346, 15.17], [7.185, 6.367, 18.822], [1.585, 9.811, 15.125], [7.171, 8.445, 14.181], [1.835, 7.378, 11.923]]}, "run_times": ["melt and quench of 2 cells with the learned potential PET-MAD, 64 runs (162 atoms): 1,924 to 5,153 s each on 4 vCPUs (AMD EPYC, Intel Xeon).", "r²SCAN relaxation, 127 runs (162 atoms): 104 to 951 s each on 16 vCPUs (AMD EPYC, Intel Xeon).", "HSE06 single point, 4 runs (162 atoms): 453 to 1,264 s each on 16 vCPUs (AMD EPYC, Intel Xeon)."]}